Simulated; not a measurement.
{"kind": "a ferroelectric domain wall in a random alloy", "material": "Zn₀.₇₅₀Mg₀.₂₅₀O", "phase": "wurtzite (P6₃mc), whose non-polar parent has flat hexagonal layers. That phase is assumed, and needn't be the stable one, nor switch in practice", "condition": "on its own relaxed lattice", "wall": "180° wall on (10-10), the zigzag inversion boundary IDB*", "method": "Plane-wave PAW DFT at 0 K, with no applied field and no zero-point energy, in the DFT code, whose builds are named with the runs below. The main method is r²SCAN+rVV10, on whose forces the structures were relaxed. The periodic cell has 216 sites and two walls, and is 25 Å long. It holds one random arrangement (number 2), with the guests spread evenly over the planes, and its lattice is the single domain's, relaxed in the host's shape. The wall's energy is the mean of four walls, from two cells in which the domains have changed places, so that the alloy's local preference for either domain cancels. One wall was then put at four places, 2.8 Å apart, which climbing elastic bands join, with the wall held flat, so that all the rows of atoms in one plane reverse together. A wall that moves row by row meets lower barriers. The learned potential PET-MAD proposed starts and steps. It relaxed 6 shaken copies of each single domain, 11 of each place of the wall and several starting paths for each band, and DFT tried the lowest. A copy of a single domain in which a row had reversed wasn't counted, though in a rich alloy one can be lower. The values in r²SCAN, PBEsol, LDA and HSE06 are single points on the main method's structures, stretched as each one's lattice of the pure host is, which tend to agree better than separate relaxations would. In a rich alloy the pure host's stretch leaves the other methods under stress. The DFT code's energies are on a shifted 2×2×1 k-mesh, at a cutoff of 540 eV (510 in HSE06). Its search for lower electronic states was on for each of those points, which were closed shells, without spin.", "numerical_checks": "One arrangement in a small cell is only a sample. Along one series of AlScN the wall's energy strayed from a smooth trend by up to about 20%. Barriers hold only for the cell that is named, since in AlN eight lone defects' effects on one changed by 100% of their mean size, on average, in a cell of twice the area.", "series": ["The 180° wall on (10-10), the zigzag inversion boundary IDB*, in ZnO alloyed with Mg, in arrangement 2, changing the share of its Zn that is replaced", "The 180° wall on (10-10), the zigzag inversion boundary IDB*, in ZnO with about 25% of its Zn replaced, in arrangement 2, changing the guests"], "lab_check": "No measured barrier or binding energy was found, nor any directly measured wall energy, so those are unchecked. The main method met five of six marks on walls' structure and gap, which were set beforehand. At GaN's (10-10) wall one domain's Ga layers lie 7.5 pm along c from the other's N layers, against a measured 8 ± 1 (7% less), and the wall expands by 4.7 pm, against 0 ± 4, which is the miss (1.7% of the planes' spacing; Labat et al., doi:10.1021/acsnano.5b03857). That plane is lower than (11-20), as is seen. The gap there is unchanged within 0.4%, where luminescence suggests a fall of 0.55% (arXiv:1607.04036). That met its mark only barely, so small changes of a gap shouldn't be trusted. In GaN with 31% Sc, the steps between facing columns are 2% larger for the metals, and 15% smaller for N, than those imaged in a film that its authors modelled at that share (arXiv:2312.08645).", "wall_energy_mJ_per_m2": {"r²SCAN+rVV10": 174, "r²SCAN": 159, "PBEsol": 155, "LDA": 177, "HSE06": 140}, "mean_barrier_of_the_three_steps_in_both_directions_mJ_per_m2": {"r²SCAN+rVV10": 226, "r²SCAN": 222, "PBEsol": 216, "LDA": 241, "HSE06": 221}, "agreement": "The methods agree on the sign of the wall's energy, and span 21% of the largest value. The methods agree on the sign of the mean barrier to one step of the wall, and span 10% of the largest value.", "frame": "The wall lies in the xy plane, with the domain A above it and B below, and a step moves it upwards, so that B grows. From the non-polar parent, A's cations are shifted against its anions towards +x, and B's towards −x, and at a 90° wall both towards +z as well. A row is a line of atoms along x.", "steps": [{"band": 1, "cations_in_the_rows_that_reverse": {"Mg": 3, "Zn": 9}, "barrier_upwards_and_downwards_eV": {"r²SCAN+rVV10": [1.39, 1.385], "r²SCAN": [1.372, 1.367], "PBEsol": [1.334, 1.329], "LDA": [1.454, 1.449], "HSE06": [1.374, 1.37]}}, {"band": 2, "cations_in_the_rows_that_reverse": {"Zn": 9, "Mg": 3}, "barrier_upwards_and_downwards_eV": {"r²SCAN+rVV10": [1.368, 1.346], "r²SCAN": [1.351, 1.329], "PBEsol": [1.315, 1.298], "LDA": [1.436, 1.422], "HSE06": [1.353, 1.334]}}, {"band": 3, "cations_in_the_rows_that_reverse": {"Mg": 3, "Zn": 9}, "barrier_upwards_and_downwards_eV": {"r²SCAN+rVV10": [1.486, 1.512], "r²SCAN": [1.473, 1.498], "PBEsol": [1.43, 1.451], "LDA": [1.553, 1.57], "HSE06": [1.474, 1.494]}}], "in_r²SCAN+rVV10": {"lattice_Å": {"a": 3.235, "c": 5.17}, "shift_between_the_domains_as_a_share_of_the_pure_host's": 0.976, "wall's_area_in_the_cell_Å2": 100.3, "pure_host's_wall_energy_mJ_per_m2": 185, "bonds_and_charges": {"about": "An ion's neighbours are the counter-ions within 1.27 times the mean of its three shortest bonds.", "in_a_single_domain": {"Zn": {"ions_by_number_of_neighbours": {"4": 81}, "shortest_mean_longest_bond_Å": [1.959, 1.97, 1.985], "least_and_most_Bader_charge": [1.27, 1.29]}, "O": {"least_and_most_Bader_charge": [-1.5, -1.29]}, "Mg": {"ions_by_number_of_neighbours": {"4": 27}, "shortest_mean_longest_bond_Å": [1.95, 1.959, 1.973], "least_and_most_Bader_charge": [1.73, 1.74]}}, "within_2.9_Å_of_the_walls": {"Zn": {"ions_by_number_of_neighbours": {"4": 36}, "shortest_mean_longest_bond_Å": [1.939, 1.969, 2.042], "least_and_most_Bader_charge": [1.27, 1.29]}, "O": {"least_and_most_Bader_charge": [-1.5, -1.29]}, "Mg": {"ions_by_number_of_neighbours": {"4": 12}, "shortest_mean_longest_bond_Å": [1.939, 1.958, 2.004], "least_and_most_Bader_charge": [1.74, 1.74]}}}}, "gap_on_the_k-mesh,_which_misses_Γ,_in_a_single_domain_and_with_the_walls_eV": {"r²SCAN+rVV10": [2.5, 2.51], "HSE06": [3.73, 3.74]}, "structure_in_r²SCAN+rVV10": {"about": "The atoms within 2.9 Å of the plane where the domains were joined, in Å.", "cell": [[10.34, 0.0, 0.0], [0.0, 9.704, 0.0], [-0.007, 1.603, 25.334]], "atoms": ["Mg -0.247 6.447 -1.890", "O 2.923 6.469 -1.897", "Zn -0.265 -0.008 -1.891", "O 2.935 0.000 -1.894", "Zn -0.269 3.246 -1.881", "O 2.940 3.222 -1.906", "Zn 4.903 6.467 -1.883", "O 8.132 6.465 -1.895", "Zn 4.916 -0.011 -1.870", "O 8.099 -0.005 -1.882", "Zn 4.921 3.228 -1.890", "O 8.094 3.235 -1.905", "Zn 2.339 8.090 -0.977", "O 0.300 8.071 -0.973", "Zn 2.343 1.621 -0.980", "O 0.301 1.617 -0.968", "Zn 2.375 4.832 -0.977", "O 0.345 4.849 -0.964", "Mg 7.527 8.073 -0.981", "O 5.533 8.075 -0.971", "Mg 7.543 1.621 -0.969", "O 5.542 1.612 -0.976", "Zn 7.521 4.853 -0.993", "O 5.484 4.849 -0.966", "Zn 0.374 8.090 0.986", "O 2.403 8.085 0.981", "Zn 0.364 1.619 0.994", "O 2.393 1.609 0.976", "Zn 0.403 4.833 0.994", "O 2.442 4.853 0.981", "Zn 5.564 8.076 1.002", "O 7.597 8.080 0.978", "Zn 5.565 1.602 0.994", "O 7.600 1.612 0.986", "Mg 5.555 4.850 0.990", "O 7.548 4.852 0.983", "Mg 2.995 9.703 1.872", "O -0.182 9.701 1.925", "Zn 2.997 3.218 1.885", "O -0.201 3.236 1.921", "Mg 2.986 6.476 1.895", "O -0.182 6.457 1.909", "Zn 8.174 9.694 1.910", "O 4.959 9.694 1.904", "Zn 8.158 3.241 1.903", "O 4.978 3.225 1.899", "Zn 8.178 6.460 1.894", "O 4.950 6.461 1.904"]}, "run_times": ["r²SCAN+rVV10 relaxation of the unit cell, with starts or steps proposed by the learned potential PET-MAD, and its Berry phases (4 atoms): 22 s on 8 vCPUs (AMD EPYC).", "r²SCAN+rVV10 relaxations and elastic bands of a clean wall in the DFT code, with starts or steps proposed by the learned potential PET-MAD (36 atoms): 310 s on 8 vCPUs (AMD EPYC).", "r²SCAN+rVV10 single points, with a search for lower electronic states (36 atoms): 49 s on 8 vCPUs (AMD EPYC).", "r²SCAN+rVV10 relaxations of the alloy's two single domains, in the DFT code, with starts or steps proposed by the learned potential PET-MAD (216 atoms): 421 s on 16 vCPUs (AMD EPYC).", "r²SCAN+rVV10 relaxations of the alloy with the wall at one place, in the DFT code, with starts or steps proposed by the learned potential PET-MAD, 5 runs (216 atoms): 254 to 424 s each on 16 vCPUs (AMD EPYC, Intel Xeon).", "r²SCAN+rVV10 elastic bands of one step of the wall, in the DFT code, with starts or steps proposed by the learned potential PET-MAD, 3 runs (216 atoms): 2,576 to 3,559 s each on 16 vCPUs (AMD EPYC).", "r²SCAN+rVV10 single points, with a search for lower electronic states (216 atoms): 819 s on 16 vCPUs (AMD EPYC).", "r²SCAN relaxation of the unit cell, with starts or steps proposed by the learned potential PET-MAD, and its Berry phases (4 atoms): 23 s on 8 vCPUs (AMD EPYC).", "r²SCAN single points, with a search for lower electronic states (216 atoms): 757 s on 16 vCPUs (AMD EPYC).", "PBEsol relaxation of the unit cell, with starts or steps proposed by the learned potential PET-MAD, and its Berry phases (4 atoms): 19 s on 8 vCPUs (AMD EPYC).", "PBEsol single points, with a search for lower electronic states (216 atoms): 503 s on 16 vCPUs (AMD EPYC).", "LDA relaxation of the unit cell, with starts or steps proposed by the learned potential PET-MAD, and its Berry phases (4 atoms): 22 s on 8 vCPUs (AMD EPYC).", "LDA single points, with a search for lower electronic states (216 atoms): 567 s on 16 vCPUs (AMD EPYC).", "HSE06 relaxation of the unit cell, with starts or steps proposed by the learned potential PET-MAD (4 atoms): 25 s on 8 vCPUs (AMD EPYC).", "HSE06 single points, with a search for lower electronic states (216 atoms): 220 s on one H200."]}